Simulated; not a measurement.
{"formula": "LiAuBr4", "space_group": "P2_1/c", "property": "electric field gradients and quadrupole couplings", "method": {"name": "r²SCAN+rVV10", "program": "dft", "known_error": "These runs use's own PAW data, which differ from the ground state's."}, "notes": ["The gradients are for atoms at rest. Vzz is the tensor's principal value of largest size. A coupling is the size of eQVzz/h, for the isotope's tabulated quadrupole moment Q (Stone, IAEA, INDC(NDS)-0833, 2021). A site's number counts its element's sites in the structure's order.", "Spin–orbit coupling is left out, which can move the gradients at and beside Au. In our tests it moved some heavy elements' by next to nothing, and Bi's in Bi₂Se₃ by over half.", "The remaining notes are on the crystal's structure and ground state.", "In our tests on compounds of Rh, Ir, Pd, Pt or Au with oxygen or a halogen, the gap in r²SCAN+rVV10 was typically 30 to 50% narrower than HSE06's, which may itself be too wide."], "caution": "Some of these results are doubtful; see the notes after them.", "values": {"sites": {"Li": {"Vzz_1e21_V_per_m2": 0.036, "asymmetry": 0.95, "isotope": "7Li", "quadrupole_coupling_size_MHz": 0.035, "highest_NQR_line_MHz": 0.02}, "Au": {"Vzz_1e21_V_per_m2": -3.07, "asymmetry": 0.62, "Vzz_axis": "at 87° to its shortest bond (to Br)", "isotope": "197Au", "quadrupole_coupling_size_MHz": 40.5, "highest_NQR_line_MHz": 21.5}, "Br1": {"Vzz_1e21_V_per_m2": 55.2, "asymmetry": 0.11, "isotope": "79Br", "quadrupole_coupling_size_MHz": 412, "highest_NQR_line_MHz": 207}, "Br2": {"Vzz_1e21_V_per_m2": 55.8, "asymmetry": 0.12, "isotope": "79Br", "quadrupole_coupling_size_MHz": 416, "highest_NQR_line_MHz": 209}}}, "structure": {"cell": {"a": 6.584, "b": 4, "c": 13.41, "beta": 116.29}, "sites": [["Li", "2a", 0, 0, 0], ["Au", "2d", 0.5, 0, 0.5], ["Br", "4e", 0.1927, 0.162, 0.8601], ["Br", "4e", 0.2984, 0.5016, 0.1164]], "relaxed_in": "r²SCAN+rVV10", "starting_structure": "a calculated one from the Open Quantum Materials Database"}, "ground_state": {"method": "r²SCAN+rVV10", "program": "dft", "energy_above_hull_meV_per_atom": 0, "magnetic_order": "none"}, "notes_on_the_results": {"notes": ["By Löwdin's projections in the DFT code, Au's d orbitals hold 9.37 electrons, and dxy + dx²−y² − (dxz + dyz)/2 − dz² is −0.50, with z along the axis of Vzz. These counts move charge from anions to cations, so they compare only between sites with like neighbours, and to about 0.03 electron. A positive imbalance makes Vzz more positive, but uneven p orbitals, which aren't counted, often outweigh it.", "The gradient at Au is less sure than the known error says. Those of linear gold(I) were 11 to 38% too small, and those of square-planar gold(III) up to 1.9 mm/s off, most of all where the measured one is near zero.", "Where the asymmetry is near 1, Vzz's sign and axis say little.", "The remaining notes are on the crystal's structure and ground state.", "Learned potentials relaxed some other structures of this formula and put them higher, and DFT didn't calculate them, so one may still be lower."]}, "run_times": {"this_property": ["r²SCAN+rVV10 single point with electric field gradients (12 atoms, 120 k-points): 42 s on 4 vCPUs (Intel Xeon).", "r²SCAN+rVV10 single point (12 atoms, 120 k-points): 11 s on 16 vCPUs (Intel Xeon).", "Together these used 5.7 vCPU-minutes."]}}